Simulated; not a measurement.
{"formula": "Li2BeCl4", "space_group": "Pnma", "property": "lattice thermal conductivity", "of": {"temperature_K": 300}, "method": {"name": "the phonons' Boltzmann equation with three-phonon, four-phonon and isotope scattering, and wave-like tunnelling between branches, on forces from r²SCAN", "program": "The DFT code, phono3py 4.13 and FourPhonon 1.3, with our own scripts for the force constants", "known_error": "In our tests near 300 K, some in PBEsol, crystals that were too anharmonic for this method or had imaginary modes came out at 0.3 to 4 times the measured value."}, "notes": ["The crystal is taken as perfectly ordered, and any mixing of its elements on one kind of site, as in a solid solution, would usually lower the conductivity, and greatly if their masses differ widely.", "An element's sites are numbered in the order in which the structure lists them.", "Wavevectors q are in the reciprocal axes of the conventional cell.", "The remaining notes are on the crystal's structure and ground state.", "The gap of a halide in r²SCAN is typically 25 to 35% too narrow, by our tests."], "caution": "Some of these results are doubtful; see the notes after them.", "values": {"conductivity_W_per_m_K": null}, "structure": {"cell": {"a": 12.469, "b": 7.301, "c": 5.792}, "sites": [["Li", "4a", 0, 0, 0], ["Li", "4c", 0.2317, 0.25, 0.4904], ["Be", "4c", 0.4114, 0.25, 0.8967], ["Cl", "4c", 0.0633, 0.25, 0.7389], ["Cl", "4c", 0.4096, 0.25, 0.2426], ["Cl", "8d", 0.1633, 0.5269, 0.2571]], "relaxed_in": "r²SCAN", "starting_structure": "a calculated one from the Materials Cloud three-dimensional crystals database, as copied in the data set Massive Atomic Diversity"}, "ground_state": {"method": "r²SCAN", "program": "dft", "energy_above_hull_meV_per_atom": 0, "magnetic_order": "none"}, "notes_on_the_results": {"notes": ["The conductivity isn't settled, since at 300 K the calculated widths of its phonons are on average 13.1% of their frequencies, and we trust this perturbation theory only up to 8%. Without four-phonon scattering, whose calculated rates are unsure once they are so high, the mean width would be 7.7%. The fitted force constants give no imaginary phonon.", "The solution itself came to 0.98 W/(m K), as a mean over directions. That and the figures below may be far off, and count as no values. In our tests, crystals that were too anharmonic mostly came out at 0.4 to 0.9 times their measured conductivities, but CuI at 4 times. The force constants were fitted to the forces in 50 randomly displaced supercells, with Born charges found by perturbation theory with r²SCAN.", "By direction, the solution came to 0.73 W/(m K) along a, 0.89 along b and 1.34 along c.", "The heat capacity is 1.94 MJ/(m³ K). In displacements as large as classical thermal motion's, the cubic forces are 21% of the harmonic ones. The strongest bonds set that figure, which says little of a loosely held atom. Over all the modes, most of which carry little heat, the phonons' widths are on average 13.1% of their frequencies, and would be 7.7% without four-phonon scattering. Four-phonon collisions make 15% of the scattering of those that carry the heat.", "Half of the heat is carried by phonons below 55 cm⁻¹, and nine tenths below 158, in a spectrum that reaches 640 and whose widest gap runs from 368 to 498. Half is carried by free paths of over 5.1 nm, in modes that hold 1.1% of the heat capacity. Half is carried by phonons that are faster than 2.6 km/s, and half by those that live longer than 1.7 ps. These medians follow whichever modes still carry the heat, so more scattering can raise them.", "By frequency, in steps of 100 cm⁻¹ from zero, the shares of the heat are 81, 10, 2, 1, 0 and 4%, with 3% above 600. By branch, counted from the lowest at each wavevector, the first 6 carry 16, 23, 16, 8, 9 and 2%, and the other 78 together 26%.", "These are the 8 modes with the largest shares of the heat on this mesh of 189 wavevectors, each with its number of equivalent wavevectors, its frequency, speed and lifetime, and their joint share: branch 3 at q = (0, 0, 1/9), ×2, 37 cm⁻¹, 5.6 km/s, 8.0 ps, 5.1%; branch 2 at q = (1/3, 0, 1/9), ×4, 34 cm⁻¹, 2.9 km/s, 8.4 ps, 3.5%; branch 2 at q = (1/3, 1/7, 1/9), ×8, 38 cm⁻¹, 2.9 km/s, 4.3 ps, 2.9%; branch 2 at q = (0, 1/7, 1/9), ×4, 28 cm⁻¹, 3.0 km/s, 8.8 ps, 2.9%; branch 3 at q = (0, 1/7, 1/9), ×4, 45 cm⁻¹, 5.0 km/s, 2.6 ps, 2.4%; branch 3 at q = (1/3, 0, 0), ×2, 40 cm⁻¹, 4.2 km/s, 4.1 ps, 2.3%; branch 3 at q = (0, 1/7, 0), ×2, 29 cm⁻¹, 4.3 km/s, 5.8 ps, 2.2%; branch 5 at q = (1/3, 1/7, 1/9), ×8, 57 cm⁻¹, 4.2 km/s, 1.5 ps, 2.1%. The modes nearest Γ also stand for the longer waves that the mesh misses, so their shares, and those of the lowest frequencies, depend on the mesh.", "It would be 13% higher without four-phonon scattering, 1% higher with one isotope of each element, and the same by relaxation times. Tunnelling between modes gives 37% of it, or 0.36 W/(m K), which is left out of the shares of the heat above. Our own correction for the longest sound waves, which phono3py's mesh samples poorly, gives 9% of the conductivity. In grains of 100 nm, whose walls scatter every phonon, it is 0.93 W/(m K), or 95% as much. That includes 0.36 W/(m K) of tunnelling, which was calculated again with the walls' scattering added to the modes' widths. Of the heat in those grains, tunnelling aside, half is carried below 59 cm⁻¹ and nine tenths below 191, and the lowest three branches carry 52%. With tunnelling, the conductivity within such a grain is 0.69 W/(m K) along a, 0.85 along b and 1.25 along c. Tunnelling isn't calculated again for the mean values without four-phonon scattering and with one isotope of each element, but is held at 0.36 W/(m K).", "By the fitted force constants, the lowest optical mode at Γ is 52 cm⁻¹, moving the atoms mostly along b, with 89% of its kinetic energy on Cl (41% on Cl3 and 25% on Cl1); and the lowest mode of the waves that double the cell, at q = (1/2, 0, 0), is 33 cm⁻¹, moving the atoms mostly along b, with 87% of its kinetic energy on Cl (43% on Cl3 and 22% on Cl1). Under 40 cm⁻¹ the fit can be off by tens of cm⁻¹, and can hide a weak instability. A mode can be low because its atoms are heavy, so these shares needn't show which atom is held most loosely.", "At 300 K its phonons are strongly damped. Heat then also shifts their frequencies, which is left out, and can change the value by a third or more.", "A separate calculation of its harmonic spectrum, by frozen waves, found no imaginary mode at its own wavevectors."]}, "run_times": {"this_property": ["Drawing of randomly displaced supercells: 2 s on 4 vCPUs (AMD EPYC).", "r²SCAN single point, 54 runs: from 6 s (112 atoms, 2 k-points) to 29 s (140 atoms, 6 k-points) on 16 vCPUs (AMD EPYC), summing to 11 min.", "r²SCAN DFPT permittivity and Born charges with their ground state (28 atoms, 16 k-points, further k-points of its own for the field's response): 17 s on 16 vCPUs (AMD EPYC).", "phono3py and FourPhonon, phonon Boltzmann transport with three-phonon scattering and randomly sampled four-phonon processes, after a fit of force constants to given forces (28 atoms, 189 three-phonon q-points): 7.2 min on 16 vCPUs (AMD EPYC).", "Together these used 4.8 vCPU-hours."]}}